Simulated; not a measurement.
{"formula": "Bi2CoO6", "space_group": "Pnnm", "property": "relaxed structure and formation energy", "method": {"name": "r²SCAN+U (U = 2.3 eV on Co)", "program": "dft", "known_error": "On oxides and halides with a U in our tests, it missed measured formation enthalpies by 0.03 eV per atom and volumes by 1% on average. Its competing phases and elements may have used any of our builds. Put on one zero, their energies agreed within 0.13 meV per atom in nine of ten, but about one magnetic run in fifty ended in another state."}, "notes": ["A learned potential took the relaxation's first steps, and DFT finished it. No distortion of lower symmetry was looked for, except any that an order of spins or orbitals brings, so the crystal may be unstable against one.", "The values with spin–orbit coupling rest on a further run, with no atom moved. All the others leave it out. In our tests on four compounds of Pb, formation energies lay 0.12 eV per atom below measured enthalpies on average without the coupling, and 0.03 below with it.", "The hull is built from a list of measured and predicted phases of these elements, in the same method. Most of those were relaxed by a learned potential and then loosely by DFT, which in a few left the potential's cell as it was.", "The energies of the metals with a U, and of O₂, F₂ and Cl₂, each have a shift that is fitted to measured formation enthalpies.", "The states at the Fermi level are averaged over about 0.1 eV.", "A label such as O1 counts that element's sites, in the structure's order.", "The formation energy is relative to rhombohedral Bi, Co's fitted energy and O₂'s fitted energy."], "caution": "Some of these results are doubtful; see the notes after them.", "values": {"formation_energy_eV_per_atom": -1.059, "energy_above_hull_meV_per_atom": 79, "band_gap_eV": 0.0, "states_at_fermi_level_per_eV_per_atom": 0.27, "unenhanced_sommerfeld_coefficient_mJ_per_K2_per_mol_of_atoms": 0.63, "density_g_per_cm3": 7.88, "volume_Å3_per_atom": 13.41, "magnetic_order": "none", "list_of_orders": [{"order": "no moments", "energy_meV_per_magnetic_atom": 0}, {"order": "parallel spins (1.7 μB on Co)", "energy_meV_per_magnetic_atom": 333}], "formation_energy_with_spin_orbit_eV_per_atom": -0.953, "band_gap_with_spin_orbit_eV": 0.0, "states_at_fermi_level_with_spin_orbit_per_eV_per_atom": 0.26, "dimensions_of_bonding": 3, "is_polar": false, "nearest_neighbours_Å": {"Co–O": 1.88, "Bi–O": 2.14}, "neighbours": {"Bi": "6 O (2 at 2.14, 2 at 2.18 and 2 at 2.22 Å) [BiO₆ octahedron, angles 71 to 111°]", "Co": "6 O (2 at 1.88 and 4 at 1.90 Å) [CoO₆ octahedron, angles 85 to 95°]", "O1": "1 Co at 1.88 Å and 2 Bi at 2.22 Å", "O2": "1 Co at 1.90 Å and 2 Bi at 2.14 and 2.18 Å"}, "shortest_distances_of_other_pairs_Å": {"Bi–Co": 3.17, "Bi–Bi": 3.41}, "lowest_mixture_of_other_formulas": [{"formula": "BiO2", "space_group": "C2/c", "share_of_atoms": 0.667, "formation_energy_eV_per_atom": -1.199, "structure_is_from": "the Materials Project"}, {"formula": "Co3O4", "space_group": "Fd-3m", "share_of_atoms": 0.259, "formation_energy_eV_per_atom": -1.309, "structure_is_from": "the Materials Project"}, {"formula": "O2", "share_of_atoms": 0.074}], "energy_above_that_mixture_meV_per_atom": 79}, "structure": {"cell": {"a": 5.285, "b": 5.337, "c": 8.555}, "sites": [["Bi", "4e", 0, 0, 0.1994], ["Co", "2c", 0, 0.5, 0], ["O", "4g", 0.1801, 0.1958, 0], ["O", "8h", 0.2028, 0.6507, 0.158]], "relaxed_in": "r²SCAN+U (U = 2.3 eV on Co)", "before_relaxation": {"source": "a calculated one from the Alexandria database", "space_group": "Pnnm", "cell": {"a": 5.365, "b": 5.415, "c": 8.683}, "sites": [["Bi", "4e", 0, 0, 0.1988], ["Co", "2c", 0, 0.5, 0], ["O", "4g", 0.1801, 0.2005, 0], ["O", "8h", 0.2017, 0.6492, 0.1563]]}}, "notes_on_the_results": {"notes": ["Through its 6 O, Bi shares edges with 1 Bi and 2 Co, and corners with 4 Bi (Bi–O–Bi 126°) and 2 Co. Through its 6 O, Co shares edges with 4 Bi, and corners with 4 Bi.", "Another structure of this formula, one from the Materials Project in space group P321, lies 35 meV per atom below the crystal. That structure has a formation energy of −1.094 eV per atom and 12.3 Å³ per atom, and is listed with 27 atoms in its primitive cell. On its own mesh of k-points, that structure's gap is zero in r²SCAN+U.", "This is the lowest state found from seven collinear starts. The list's distances and energies, per Co, are from rougher runs with fewer k-points, on the structure relaxed from parallel spins. With the two compared states relaxed and with the full k-points, this state lies 94 meV per Co below parallel spins.", "Occupations of the d shells' natural orbitals, out of 1 for each spin, with U = 2.3 eV on Co: Co, 1.00, 0.97, 0.95, 0.36, 0.34 in both spins.", "A run that starts from free atoms' orbitals, with high parallel spins, ends instead in another metallic state with moments of 1.6 μB. That lies 39 meV per atom above the lowest state that a search of the orbitals finds, with both on a starting guess that a learned potential had relaxed and DFT hadn't.", "Its electrons could fill whole bands, but these overlap the next by at least 0.93 eV.", "The crystal comes out as a metal with its U, which suits insulators: a U favours moments, and an order of charges or orbitals that would open a gap can be missed."]}, "run_times": {"relaxation_and_ground_state": ["The learned potential PET-OMat, first guess at the structure, which DFT may not use (18 atoms): 8 s on 4 vCPUs (AMD EPYC).", "r²SCAN+U single point, 8 runs (18 atoms): from 14 s (120 k-points, light settings) to 36 s (36 k-points, spin-polarised) on 4 vCPUs, summing to 2.9 min.", "r²SCAN+U single point, 13 runs: from 12 s (18 atoms, 96 k-points, spin-polarised, light settings) to 50 s (36 atoms, 48 k-points, spin-polarised, light settings) on 16 vCPUs, summing to 4.6 min.", "r²SCAN+U search for the lowest filling of the orbitals, 2 runs (18 atoms, spin-polarised, light settings): 4.5 min (18 k-points) and 8.3 min (8 k-points) on 4 vCPUs (AMD EPYC).", "r²SCAN+U relaxation, 6 runs (18 atoms): from 18 s (150 k-points, spin-polarised, 2 steps) to 55 s (150 k-points, spin-polarised, 13 steps) on 16 vCPUs (AMD EPYC), summing to 3.7 min.", "r²SCAN+U single point with band energies (18 atoms, 392 k-points, bands at 195 k-points): 19 s on 16 vCPUs (AMD EPYC).", "r²SCAN+U single point with density of states (18 atoms, 72 k-points, 576-point k-mesh for the density of states): 11 s on 16 vCPUs (AMD EPYC).", "r²SCAN+U+SOC single point with density of states (18 atoms, 72 k-points, 576-point k-mesh for the density of states): 54 s on 16 vCPUs (AMD EPYC).", "Together these used 3.6 vCPU-hours."]}}